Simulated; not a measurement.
{"formula": "SrSeO4", "space_group": "P2_1/c", "property": "point defect", "of": {"defect": "La on Sr's site"}, "method": {"name": "r²SCAN supercell at one k-point, searched from several starting structures in PBEsol, corrected for its size, and set against HSE06's band edges", "program": "VASP 6.6.1, with our DFT code for the band edges and the permittivity, and pydefect 0.10.1 for the correction"}, "notes": ["Charges from +1 to −1 were calculated, in a supercell of 72 atoms whose images lie 10.1 Å apart. There, at one mean-value k-point, away from Γ, VASP relaxed eleven defect structures with PBEsol, and then, with r²SCAN, the best at each charge that the defect held. A relaxation stops, often at its first step in the second functional, once it is predicted to gain under 4 meV more in the first or 8 meV in the second, and that gain is counted. One that runs out of steps may have up to 50 meV left. The size correction (after Kumagai and Oba) uses a static permittivity of 7.4 to 9.6 by axis.", "Where La has a partly filled d or f shell, its levels are less sure, since r²SCAN misplaces such a shell.", "This La has its usual valence at a charge of +1, so at −1 the last electrons may be trapped on the host's atoms beside it. Only the nearest neighbours are listed, so longer bonds may be left out. HSE06 often makes so wide a gap too narrow, by a few tenths of an eV or, in the widest, by over 2 eV, so levels may lie further from one edge or both than is given, and one just inside the true gap may be missed. The edges' error also passes into the formation energies of charged states, and of those with a shallow or localised carrier.", "The remaining notes are on the crystal's structure and ground state.", "The gap in r²SCAN is typically 20 to 30% too narrow, by our tests."], "caution": "Some of these results are doubtful; see the notes after them.", "structure": {"cell": {"a": 6.871, "b": 7.355, "c": 8.665, "beta": 127.03}, "sites": [["Sr", "4e", 0.1787, 0.1567, 0.2795], ["Se", "4e", 0.3085, 0.665, 0.1935], ["O", "4e", 0.1165, 0.6621, 0.6148], ["O", "4e", 0.1913, 0.5047, 0.2469], ["O", "4e", 0.3287, 0.6099, 0.0194], ["O", "4e", 0.4108, 0.2152, 0.1241]], "relaxed_in": "r²SCAN", "starting_structure": "a measured one from the Crystallography Open Database"}, "values": {"host_band_gap_eV": 5.96, "stable_charges": [1], "further_charges_may_be_stable": true, "transition_levels": [], "formation_energy_with_fermi_level_at_valence_band_top_eV": {"+1": -2.93}, "formation_energy_with_fermi_level_in_mid_gap_eV": 0.05, "growth_for_these_energies": {"chemical_potentials_from_elements_at_0_K_eV": {"La": -8.27, "Sr": -6.24}, "in_equilibrium_with": ["solid SrSeO₃ from the Materials Project", "solid La₂O₂(SeO₄) (structure by analogy)", "solid La₂(SeO₃)₃ from the Materials Project"]}}, "ground_state": {"method": "r²SCAN", "program": "our DFT code", "energy_above_hull_meV_per_atom": 0, "magnetic_order": "none"}, "notes_on_the_results": {"notes": ["Aligned by the mean electrostatic potential, HSE06's valence-band top lies 0.84 eV below r²SCAN's, and its conduction-band bottom 0.48 eV above r²SCAN's, whose gap is 4.65 eV with the supercell's settings. Unless it is said below, a deep level stays put while those edges move, so its depth changes by that edge's shift.", "At a charge of +1, it has 9 O at 2.49 to 2.85 Å, where Sr had 9 O at 2.57 to 2.99 Å. At a charge of −1, it has 8 O at 2.06 to 3.07 Å, where Sr had 9 O at 2.57 to 2.99 Å (of which 1 O is now 2.86 Å away), and 2 O atoms have moved 0.6 to 0.8 Å off their sites.", "By these energies the crystal can't form from O₂ at 1000 K and 1 bar (−1.10 eV for O), so the growth that needs the least of that gas is taken, whether or not it is the best.", "The following capture's numbers are only for information, and aren't settled, since the energy of one of its two charges isn't. At a charge of −1 the defect can capture a hole from the valence-band top, which frees 4.06 eV. The atoms then move, by 3.7 amu^½ Å in mass-weighted distance, and give 1.58 eV to phonons, so the emission peaks at 2.48 eV. Of that relaxation, 0.38 eV is the correction for the cell's size, mostly for the ions' polarisation beyond it. The motion and its forces are only those within the cell. By the forces that set off that motion, the phonons' mean energy is 48 meV, and so the Huang–Rhys factor is 33. That makes the band 0.65 eV wide at half its height in the cold, and 0.76 eV at 300 K. The two states' parabolas cross 0.98 eV up, which is the classical barrier to capture without light. Any error in HSE06's gap passes into these energies. This capture is at the level (0/−1), 4.06 eV above the valence-band top and 1.90 eV below the conduction-band bottom. That isn't among the levels above, since the state at a charge of 0 misses being stable by 0.25 eV where it comes nearest. In that state, with one unpaired electron and 87% of the atoms' spin on two O and one Se, it has 9 O at 2.33 to 2.95 Å, where Sr had 9 O at 2.57 to 2.99 Å.", "At a charge of −1, but for the move of the conduction-band bottom to HSE06's, electrons are bound hardly more deeply than in the perfect crystal, if at all, and may lie on the host. So that charge isn't counted. Whether a charge more negative than +1 is stable isn't known, since that turns on an energy that this method can't give.", "These numbers aren't settled, and are only for information. With the Fermi level at the valence-band top, the formation energy came out at 1.63 eV at a charge of 0 and 5.70 eV at −1. Counted from the valence-band top, the runs put the level (+1/−1) at 4.31 eV.", "With the Fermi level less than 2.93 eV above the valence-band top its energy is below zero, so it would form until it had pushed the Fermi level back."], "on_the_method": {"known_error": "Twenty donors' levels were 0.15 eV from measured ones on average, but the seven deeper than 0.1 eV were 0.4 off and the worst 1.4; formation energies were 0.5 eV off for Schottky and Frenkel pairs, nearly all in halides, and a like calculation of neutral oxygen vacancies was 0.8 eV off."}}, "run_times": {"this_property": ["Our DFT code, r²SCAN single point (24 atoms, 36 k-points): 11 s on 4 vCPUs (AMD EPYC).", "Our DFT code, HSE06 single point with band energies (24 atoms, 20 k-points, bands at 1 k-point): 1.7 min on 16 vCPUs (Intel Xeon).", "Our DFT code, r²SCAN single point with band energies (24 atoms, 60 k-points, bands at 4 k-points): 24 s on 4 vCPUs (Intel Xeon Platinum 8488C).", "Our DFT code, r²SCAN DFPT Γ-point phonons, permittivity and Born charges with their ground state (24 atoms, 36 k-points, further k-points of its own for the field's response): 53 s on 16 vCPUs (AMD EPYC).", "pydefect, finite-size charge corrections, 11 runs: 3 to 5 s each on 4 vCPUs (AMD EPYC), summing to 40 s.", "Its runs, timed or not, include those on the perfect crystal, and any on an element, but not those behind its hull of competing phases."]}}